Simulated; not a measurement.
{"material": "amorphous SiO₂/largely crystalline HfO₂ with an oxide layer of Pr, at 10.9×10¹⁴ cations/cm²", "family": "thinner and thicker dipole layers between amorphous silica and largely crystalline hafnia", "design": {"dopant": "Pr", "codopant": null, "share": 50, "cations": 12}, "added_cations_1e14_per_cm2": {"Pr": 10.88}, "method": "Learned potentials made this structure. NEP89 quenched the two films, and PET-MAD relaxed them, and then, with every mass set to 25 u, melted the middle of the stack at 5000 K, held it at 3200 K for 4.5 ps, cooled it to 1400 K in 9 ps and then to 100 K, and relaxed it. r²SCAN in our DFT code at 500 eV (PAW, Γ point, dipole correction) then relaxed it for up to 12 steps, towards 0.12 eV/Å. Atoms tagged 0 stayed where the potentials put them, and those tagged 2 moved as one body. The undoped stacks' and crystalline oxides' values were calculated beforehand in our DFT code, with the same PAW files. A threshold shift is the vacuum step of a blank, which is the same stack with a layer of HfO₂, less this stack's. The learned potential is poor for open 4f shells, so it melted La in place of Pr, and only the DFT relaxation tells the two apart. There Pr is trivalent, with its 4f electrons held in the core, so their levels are left out of the gap. The blank's layer has as many cations as this one. What HSE06 adds to the blank is taken from a blank with eight. No cell was tested for whether bonds still join the silica to the hafnia.", "check_against_measurements": "At this dose the method failed its check. With La, Al and Y, mean shifts from the blank were 0.37 V off, where predicting no shift gives 0.29, though the three came out in the measured order. From the stack with no layer, which wasn't the check's zero, they were 0.20 V off. The measured values were interpolated or scaled from other doses, and the other elements and quantities are unchecked at this one. No measured shift was compared for Pr.", "limits": "There is no silicon channel, gate metal or fixed charge, and the layer was put at the interface by hand. The potentials have no explicit long-range electrostatics. PET-MAD's energies favour large dipoles more than r²SCAN's do, so it probably exaggerates differences between layers. The slab's free faces can set its gap. The melt's height is fixed by an assumed volume for each oxide, which the added thickness mostly repeats.", "note": "This is one small glass. Its step scatters from glass to glass by 0.6 to 1.2 V, depending on the layer, so only the mean of many is a prediction. A state's shares are as our DFT code divides it among the atoms, and another division would give other shares.", "caution": "Some of these results are doubtful; see the notes after them.", "zero_of_the_shifts": "The blank only adds HfO₂ to HfO₂, which should shift nothing, yet its vacuum step lies 0.41 ± 0.05 V from that of the stack with no layer, for an unknown cause. So the zero of these shifts is unsure by about that much, and those from the blank were mostly more negative than the measured ones.", "threshold_shift_of_all_cells_V": {"mean": -0.858, "standard_error": 0.08, "cells": 127, "mean_from_the_stack_with_no_layer": -0.445}, "r2SCAN": {"vacuum_step_hafnia_less_silica_eV": -1.052, "slab_gap_eV": 4.122, "highest_filled_state_shares": {"O": 0.94, "Si": 0.0, "Hf": 0.02, "Pr": 0.04}, "lowest_empty_state_shares": {"O": 0.44, "Si": 0.0, "Hf": 0.45, "Pr": 0.11}, "threshold_shift_V": -0.205, "largest_force_left_eV_per_angstrom": 0.087, "dopants": {"Pr": {"effective_coordination_number": 5.49, "oxygen_bond_angstrom": 2.428, "share_of_its_oxygens_on_Si": 0.35, "share_of_its_oxygens_on_Hf": 0.71}}, "Si_O_Si_bridges": 41, "oxygens_on_one_Si": 14, "O_O_bonds": 0}, "HSE06_on_that_structure": {"vacuum_step_hafnia_less_silica_eV": -1.171, "slab_gap_eV": 5.092}, "structure_from_the_learned_potentials": {"cell_angstrom": [10.5, 10.5, 31.0], "elements": "O Si Si O O Si Si O O Si O O Si O O O O O Si O O O O O O O O O Si O O Si O O O Si Si O O O Si O O O Si O O Si O O Si Si Si O Si O O O O Si O O Si Si Si O Si Si O O O O Hf Hf O Hf Hf O O O Hf Hf O O O O O O O O O O Hf O O O Hf Hf Hf O O O O O O Hf O Hf O O O O O O O O O Hf Hf Hf O O O Hf O O O Hf O O Hf Hf Hf O O Hf O O Hf O O Hf O Hf O O Pr O Pr O Pr Pr O Pr O O O O Pr O O O Pr O O Pr O Pr O Pr Pr O O Pr", "tags": "100010111110100100110000101010101110111100001000010111000110101000100110121112112212122212122221121221112221121211222221211111121211212222111122111111111111111111111111111111", "positions_angstrom": [[10.367, 0.194, 9.964], [2.773, 7.508, 6.24], [5.548, 6.995, 7.044], [3.584, 1.217, 7.985], [10.234, 7.4, 21.252], [3.217, 6.475, 8.751], [9.825, 5.082, 10.758], [1.77, 2.416, 12.692], [4.62, 1.764, 12.45], [4.214, 0.201, 12.033], [7.623, 2.575, 9.442], [2.497, 7.604, 7.84], [7.831, 5.172, 15.674], [8.548, 8.969, 6.082], [0.393, 4.509, 6.819], [7.334, 10.442, 9.688], [6.854, 7.806, 7.556], [10.115, 5.268, 9.182], [3.545, 1.547, 9.56], [3.332, 0.3, 10.593], [9.142, 8.653, 8.653], [6.147, 5.694, 6.283], [2.276, 0.732, 5.853], [8.913, 0.657, 7.62], [0.482, 4.069, 11.263], [10.33, 0.14, 5.475], [0.218, 8.764, 12.925], [8.212, 4.478, 7.526], [7.107, 9.644, 11.079], [4.796, 1.503, 5.703], [5.83, 3.927, 10.983], [2.027, 4.667, 6.773], [3.213, 6.706, 10.324], [5.632, 9.964, 11.751], [3.188, 9.986, 13.008], [0.05, 9.358, 9.073], [6.087, 3.167, 9.525], [8.506, 5.879, 17.038], [7.284, 0.449, 14.367], [1.912, 6.992, 12.423], [6.69, 4.342, 6.983], [7.545, 0.778, 5.359], [4.416, 7.71, 6.088], [2.776, 3.269, 6.363], [8.068, 1.078, 13.089], [5.593, 3.934, 8.126], [2.401, 5.958, 5.805], [9.656, 5.201, 7.634], [9.346, 6.672, 7.024], [10.419, 1.632, 18.639], [8.824, 0.057, 6.088], [1.952, 3.424, 11.452], [0.562, 7.696, 11.754], [0.802, 8.391, 10.269], [1.202, 10.078, 6.18], [2.55, 5.073, 8.261], [4.798, 6.534, 8.405], [3.02, 4.584, 11.786], [2.433, 2.627, 10.085], [6.364, 1.635, 6.116], [5.54, 3.98, 13.563], [6.475, 1.238, 7.698], [5.729, 2.942, 12.356], [3.366, 1.736, 6.47], [7.773, 1.135, 8.682], [0.888, 9.844, 7.771], [3.239, 6.191, 11.86], [8.456, 7.984, 7.348], [6.737, 3.186, 5.871], [4.511, 6.499, 12.782], [5.068, 1.968, 9.823], [1.851, 8.677, 5.587], [5.528, 0.779, 20.467], [4.515, 2.224, 25.215], [0.636, 0.798, 15.915], [9.548, 0.508, 20.086], [0.922, 5.79, 20.843], [2.764, 1.076, 25.639], [0.114, 7.784, 15.99], [2.432, 5.214, 14.686], [2.762, 10.142, 24.112], [6.267, 10.14, 24.11], [3.857, 2.081, 20.782], [4.514, 3.477, 23.633], [7.948, 4.622, 19.661], [6.267, 8.767, 25.58], [9.765, 8.766, 25.591], [8.025, 8.729, 23.629], [4.251, 9.651, 19.869], [2.762, 6.328, 25.64], [2.423, 7.365, 21.119], [4.515, 0.753, 23.824], [9.762, 4.886, 24.116], [8.014, 6.005, 23.82], [6.265, 1.075, 25.638], [2.74, 4.577, 21.934], [1.064, 8.913, 21.504], [4.514, 7.475, 25.212], [9.646, 7.438, 17.718], [1.006, 8.729, 23.629], [8.017, 3.479, 23.631], [9.791, 10.008, 21.93], [5.712, 7.298, 20.753], [6.353, 4.833, 22.034], [1.013, 0.756, 23.823], [2.761, 4.888, 24.118], [4.513, 6.002, 23.825], [4.127, 9.915, 17.776], [1.088, 3.713, 16.878], [6.266, 3.517, 25.586], [2.757, 9.927, 22.077], [8.016, 0.756, 23.82], [6.428, 2.464, 21.08], [4.616, 4.617, 19.508], [1.013, 3.478, 23.636], [2.76, 8.768, 25.58], [6.264, 6.327, 25.639], [8.016, 2.223, 25.214], [6.264, 4.889, 24.115], [4.67, 3.88, 21.339], [4.515, 8.727, 23.629], [9.609, 1.384, 13.515], [8.838, 3.899, 15.45], [7.375, 9.682, 17.997], [9.424, 2.218, 21.07], [5.942, 9.891, 21.929], [9.735, 9.526, 18.067], [8.016, 7.475, 25.211], [5.733, 0.751, 18.431], [9.76, 3.515, 25.59], [4.379, 4.933, 14.974], [1.086, 0.142, 17.741], [1.011, 7.476, 25.213], [9.882, 4.798, 21.93], [9.761, 6.323, 25.641], [9.764, 10.137, 24.114], [9.764, 1.072, 25.641], [1.012, 6.003, 23.825], [4.283, 8.46, 21.463], [5.657, 8.497, 17.674], [7.661, 10.32, 19.966], [8.056, 3.737, 21.418], [2.764, 3.518, 25.591], [1.013, 2.222, 25.218], [4.381, 6.823, 15.698], [2.379, 9.087, 17.208], [6.95, 6.072, 12.131], [7.972, 0.776, 16.95], [1.467, 2.428, 21.544], [6.373, 4.672, 16.273], [7.885, 8.092, 21.34], [9.439, 9.913, 15.229], [7.506, 6.212, 14.455], [0.602, 3.095, 14.803], [4.93, 10.396, 15.962], [2.855, 1.06, 18.066], [8.23, 10.338, 12.052], [7.263, 8.065, 11.117], [9.781, 3.881, 18.216], [0.953, 10.18, 19.952], [4.126, 3.368, 16.157], [8.35, 4.668, 11.107], [0.924, 0.321, 11.925], [7.892, 8.583, 16.3], [8.001, 7.78, 18.973], [2.113, 7.51, 14.989], [1.185, 3.966, 19.86], [2.978, 3.358, 18.145], [7.217, 2.306, 12.488], [5.901, 8.473, 15.137], [6.231, 1.902, 16.04], [0.238, 6.233, 18.906], [9.994, 6.507, 11.568], [6.28, 6.11, 18.601]]}, "structure_after_r2SCAN": {"cell_angstrom": [10.5, 10.5, 31.0], "elements": "O Si Si O O Si Si O O Si O O Si O O O O O Si O O O O O O O O O Si O O Si O O O Si Si O O O Si O O O Si O O Si O O Si Si Si O Si O O O O Si O O Si Si Si O Si Si O O O O Hf Hf O Hf Hf O O O Hf Hf O O O O O O O O O O Hf O O O Hf Hf Hf O O O O O O Hf O Hf O O O O O O O O O Hf Hf Hf O O O Hf O O O Hf O O Hf Hf Hf O O Hf O O Hf O O Hf O Hf O O Pr O Pr O Pr Pr O Pr O O O O Pr O O O Pr O O Pr O Pr O Pr Pr O O Pr", "tags": "100010111110100100110000101010101110111100001000010111000110101000100110121112112212122212122221121221112221121211222221211111121211212222111122111111111111111111111111111111", "positions_angstrom": [[10.328, 0.208, 9.93], [2.773, 7.508, 6.24], [5.548, 6.995, 7.044], [3.584, 1.217, 7.985], [10.278, 7.914, 20.927], [3.217, 6.475, 8.751], [9.85, 5.127, 10.766], [1.791, 2.443, 12.64], [4.614, 1.772, 12.445], [4.211, 0.204, 12.05], [7.633, 2.588, 9.407], [2.497, 7.604, 7.84], [7.88, 5.459, 15.468], [8.548, 8.969, 6.082], [0.393, 4.509, 6.819], [7.28, 10.449, 9.661], [6.854, 7.806, 7.556], [10.115, 5.268, 9.182], [3.549, 1.553, 9.558], [3.316, 0.321, 10.616], [9.142, 8.653, 8.653], [6.147, 5.694, 6.283], [2.276, 0.732, 5.853], [8.913, 0.657, 7.62], [0.558, 4.182, 11.284], [10.33, 0.14, 5.475], [0.298, 8.857, 12.854], [8.212, 4.478, 7.526], [7.037, 9.567, 10.99], [4.796, 1.503, 5.703], [5.811, 3.965, 10.933], [2.027, 4.667, 6.773], [3.215, 6.715, 10.312], [5.604, 9.925, 11.757], [3.213, 9.942, 13.035], [0.05, 9.358, 9.073], [6.092, 3.163, 9.506], [8.649, 6.192, 16.748], [7.283, 0.558, 14.175], [1.943, 7.043, 12.364], [6.69, 4.342, 6.983], [7.545, 0.778, 5.359], [4.416, 7.71, 6.088], [2.776, 3.269, 6.363], [8.055, 1.028, 12.839], [5.593, 3.934, 8.126], [2.401, 5.958, 5.805], [9.656, 5.201, 7.634], [9.346, 6.672, 7.024], [10.389, 2.058, 18.23], [8.824, 0.057, 6.088], [1.988, 3.452, 11.414], [0.594, 7.75, 11.711], [0.846, 8.416, 10.224], [1.202, 10.078, 6.18], [2.55, 5.073, 8.261], [4.798, 6.534, 8.405], [3.088, 4.575, 11.742], [2.428, 2.642, 10.042], [6.364, 1.635, 6.116], [5.714, 3.932, 13.535], [6.475, 1.238, 7.698], [5.751, 2.931, 12.276], [3.366, 1.736, 6.47], [7.773, 1.135, 8.682], [0.888, 9.844, 7.771], [3.245, 6.185, 11.838], [8.456, 7.984, 7.348], [6.737, 3.186, 5.871], [4.578, 6.454, 12.691], [5.074, 1.963, 9.826], [1.851, 8.677, 5.587], [5.555, 1.269, 20.111], [4.544, 2.736, 24.876], [0.697, 1.18, 15.608], [9.572, 1.013, 19.744], [0.97, 6.283, 20.568], [2.793, 1.588, 25.3], [0.214, 8.175, 15.755], [2.55, 5.541, 14.489], [2.791, 10.653, 23.773], [6.296, 10.652, 23.771], [3.867, 2.587, 20.4], [4.543, 3.989, 23.294], [7.947, 5.089, 19.343], [6.296, 9.279, 25.241], [9.794, 9.278, 25.252], [8.054, 9.241, 23.289], [4.305, 10.138, 19.543], [2.791, 6.84, 25.301], [2.467, 7.883, 20.818], [4.544, 1.264, 23.485], [9.791, 5.398, 23.777], [8.043, 6.517, 23.481], [6.294, 1.587, 25.299], [2.778, 5.08, 21.609], [1.096, 9.428, 21.178], [4.543, 7.986, 24.873], [9.69, 7.82, 17.433], [1.035, 9.24, 23.289], [8.046, 3.991, 23.292], [9.819, 10.526, 21.602], [5.756, 7.797, 20.447], [6.376, 5.329, 21.701], [1.042, 1.268, 23.484], [2.79, 5.4, 23.779], [4.542, 6.514, 23.486], [4.173, 10.363, 17.443], [1.153, 4.137, 16.603], [6.295, 4.028, 25.247], [2.787, 10.458, 21.742], [8.045, 1.267, 23.481], [6.448, 2.947, 20.762], [4.629, 5.11, 19.183], [1.042, 3.989, 23.297], [2.789, 9.28, 25.241], [6.293, 6.839, 25.3], [8.045, 2.734, 24.874], [6.293, 5.401, 23.776], [4.706, 4.375, 21.002], [4.544, 9.239, 23.289], [9.598, 1.402, 13.191], [8.823, 4.165, 15.144], [7.42, 10.056, 17.722], [9.478, 2.751, 20.668], [5.976, 10.404, 21.6], [9.828, 9.906, 17.784], [8.045, 7.986, 24.872], [5.781, 1.232, 18.086], [9.789, 4.026, 25.251], [4.465, 5.274, 14.751], [1.139, 0.565, 17.452], [1.04, 7.988, 24.874], [9.888, 5.314, 21.603], [9.79, 6.835, 25.301], [9.794, 10.648, 23.774], [9.793, 1.583, 25.302], [1.041, 6.515, 23.485], [4.33, 8.956, 21.136], [5.693, 8.924, 17.386], [7.693, 10.764, 19.655], [8.075, 4.226, 21.092], [2.793, 4.029, 25.252], [1.042, 2.734, 24.879], [4.484, 7.169, 15.476], [2.443, 9.507, 16.903], [6.937, 6.072, 12.024], [8.042, 1.058, 16.622], [1.544, 2.88, 21.235], [6.455, 5.012, 16.155], [7.914, 8.638, 21.005], [9.499, 10.2, 15.063], [7.464, 6.476, 14.249], [0.565, 3.338, 14.614], [4.949, 10.803, 15.64], [2.891, 1.481, 17.771], [8.196, 10.144, 11.992], [7.112, 7.996, 10.886], [9.908, 4.356, 18.038], [1.004, 10.77, 19.671], [4.226, 3.707, 15.949], [8.42, 4.627, 11.162], [0.948, 0.384, 11.858], [7.972, 8.825, 16.105], [8.058, 8.183, 18.696], [2.25, 7.908, 14.767], [1.244, 4.422, 19.576], [3.035, 3.764, 17.881], [7.189, 2.191, 12.145], [6.013, 8.849, 14.903], [6.252, 2.271, 15.741], [0.305, 6.66, 18.643], [9.997, 6.584, 11.53], [6.329, 6.53, 18.293]]}, "notes_on_the_results": {"known_limit": "Where our DFT code holds a lanthanide's 4f shell in the core, it uses pslibrary's PAW files with an added f projector. That projector was set by agreement with VASP, so a repeat in VASP isn't wholly independent. "}, "run_times": ["melt and quench of 2 cells with the learned potential PET-MAD, 64 runs (174 atoms): 2,315 to 6,805 s each on 4 vCPUs (AMD EPYC, Intel Xeon).", "r²SCAN relaxation in our DFT code, 128 runs (174 atoms): 188 to 1,014 s each on 16 vCPUs (AMD EPYC, Intel Xeon).", "HSE06 single point in our DFT code, 4 runs (174 atoms): 614 to 946 s each on 16 vCPUs (AMD EPYC, Intel Xeon)."]}